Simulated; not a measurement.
{"material": "TaRu on GaAs(001)", "family": "metallic compounds on III–V and II–VI semiconductors", "design": {"semiconductor": "GaAs", "face": "(001)", "contact": "TaRu"}, "name": "TaRu on GaAs(001)", "semiconductor": "GaAs", "semiconductor_face": "(001)", "contact": "TaRu", "contact_structure": "relaxed from COD 1523017", "contact_space_group": "P4/mmm", "spin": "none, so any magnetic order is left out", "terminating_element": null, "segregated_element": null, "method": "Periodic cells of alternating semiconductor and contact, each with two interfaces and its own orientation of the contact, which takes the strain. The learned potential PET-MAD chose each cell's endings and arrangement. Our DFT code then relaxed all but the semiconductor's middle in r²SCAN (PAW, 480 eV). A barrier joins r²SCAN's Fermi level to the bulk's HSE06 band edges through the electrostatic potential in that middle, with spin–orbit coupling in the valence edge. It and the interface energy are means of the cell's two interfaces. The interface energy is against the bulk semiconductor and the strained contact, whose strain energy is the learned potential's, at the chemical potentials given, which are in the middle of any range that is left free, and against the pure element for any added atoms. That with no reservoir has each cell at the potentials that favour it least, of those that the two crystals allow. A relaxation has settled once its forces are under 0.12 eV/Å and the next step promises under 0.03 eV, or once they are under 0.35 eV/Å and two steps have gained under 0.03 eV.", "check_against_measurements": {"summary": "This method failed its comparison with measurements on such contacts. Against 47 published barriers of cleanly laid contacts on III–V crystals, nearly all pure metals and two on an antimony-covered face, it was 0.30 eV off (root mean square), and 0.19 eV too low on average. The difference between two contacts on one crystal was 0.22 eV off, which is worse than the 0.17 eV of predicting none, though the difference between two semiconductors under one metal did beat that. These compounds, the ordered alloys and interface energies are unchecked. So these values are this method's, and aren't known to be a real contact's.", "properties": {}}, "notes": ["arsenic's chemical potential is against its layers as r²SCAN relaxed them, which lie much further apart than in grey arsenic", "every interface is clean and at 0 K; the search lets the outer 3 to 4 Å of each crystal mix, which for a reactive metal can take up most or all of the contact, as that may be only 11 Å thick", "the search is short and can miss the lowest arrangement, and the barriers have no image lowering or band bending", "the k-mesh is shifted to leave out the zone's centre, so states at a band's very edge aren't sampled; a negative barrier means that the Fermi level lies in the band, and its size is rough", "VASP supplied the band edges' small steps from the k-mesh to the true extrema, and the spin–orbit shift"], "caution": "Some of these results are doubtful; see the notes after them.", "electron_barrier_eV": 0.69, "hole_barrier_eV": 0.54, "hse06_band_gap_eV": 1.23, "interface_energy_J_per_m2": 0.9, "interface_energy_with_no_reservoir_J_per_m2": 1.18, "values_are": "means over the cells", "cells_without_a_result": 0, "barrier_standard_error_eV": 0.09, "barrier_standard_error_is": "from these cells' scatter", "chemical_potentials_against_the_elements_eV": {"Ga": -0.45, "As": -0.45, "Ta": -0.35, "Ru": -0.35}, "cells": [{"contact_face": "(001)", "contact_strains_percent": [-1.9, -1.9], "area_angstrom2": 80.4, "formula": "As42Ga42Ru45Ta37", "electron_barrier_eV": 0.82, "hole_barrier_eV": 0.41, "interface_energy_J_per_m2": 0.95, "rough_electron_barriers_at_the_semiconductors_upper_and_lower_faces_from_the_field_in_its_middle_eV": [0.87, 0.76], "k_mesh": [4, 4, 1], "largest_force_eV_per_angstrom": 0.145, "relaxation_settled": false, "thickest_mixed_layer_angstrom": 0.6, "contact_atoms": 82, "contact_atoms_over_3.6_angstrom_from_the_semiconductors": 47, "structure_from_the_learned_potential": {"lattice_angstrom": [[4.01, 8.019, 0.0], [-8.019, 4.01, 0.0], [1.551, 1.202, 38.795]], "species": ["Ta", "Ta", "Ta", "Ta", "Ta", "Ta", "Ta", "Ta", "Ta", "Ru", "Ru", "Ru", "Ru", "Ru", "Ru", "Ru", "Ru", "Ru", "As", "As", "As", "As", "Ga", "Ga", "Ga", "Ta", "Ga", "Ga", "Ga", "As", "As", "As", "As", "As", "Ga", "Ga", "Ga", "Ga", "Ga", "As", "As", "As", "As", "As", "Ga", "Ga", "Ga", "Ga", "Ga", "As", "As", "As", "As", "As", "Ga", "Ga", "Ga", "Ga", "Ga", "As", "As", "As", "As", "As", "Ga", "Ga", "Ga", "Ga", "Ga", "As", "As", "As", "As", "As", "Ga", "Ga", "Ga", "Ga", "Ga", "As", "As", "As", "As", "As", "Ga", "Ga", "Ga", "Ga", "Ga", "As", "As", "As", "As", "As", "Ga", "Ga", "Ga", "Ga", "Ga", "As", "Ga", "As", "As", "Ru", "Ru", "Ru", "Ru", "Ru", "Ru", "Ru", "Ru", "Ru", "Ta", "Ta", "Ta", "Ta", "Ta", "Ta", "Ta", "Ta", "Ta", "Ru", "Ru", "Ru", "Ru", "Ru", "Ru", "Ru", "Ru", "Ru", "Ta", "Ta", "Ta", "Ta", "Ta", "Ta", "Ta", "Ta", "Ta", "Ru", "Ru", "Ru", "Ru", "Ru", "Ru", "Ru", "Ru", "Ru", "Ta", "Ta", "Ta", "Ta", "Ta", "Ta", "Ta", "Ta", "Ta", "Ru", "Ru", "Ru", "Ru", "Ru", "Ru", "Ru", "Ru", "Ru"], "cartesian_positions_angstrom": [[-1.085, 8.695, -14.463], [-0.862, 2.066, -14.453], [-3.676, 3.449, -14.39], [1.755, 7.268, -14.366], [-2.513, 6.13, -14.419], [-3.728, 9.871, -14.421], [0.534, 4.615, -14.412], [-6.21, 4.904, -14.37], [-4.994, 7.404, -14.358], [1.026, 9.363, -12.974], [-0.415, 6.68, -12.915], [-1.623, 4.053, -12.85], [3.801, 8.062, -12.859], [-1.651, 10.71, -12.851], [-4.222, 5.42, -12.418], [-2.976, 8.076, -12.423], [2.33, 5.432, -12.422], [0.997, 2.771, -12.399], [-1.048, 1.86, -11.446], [-0.771, 8.645, -11.371], [-3.659, 10.192, -11.279], [0.205, 4.873, -11.273], [-3.639, 3.32, -11.247], [-6.246, 4.704, -11.104], [-4.985, 7.299, -10.916], [-2.151, 6.026, -10.893], [2.079, 6.046, -9.883], [-2.38, 2.164, -9.418], [-1.958, 9.826, -9.395], [-5.858, 7.98, -8.573], [-6.03, 4.095, -8.612], [-1.983, 4.381, -8.57], [-2.064, 7.596, -8.51], [1.914, 8.006, -8.433], [0.045, 4.026, -7.189], [-3.984, 4.106, -7.14], [-8.01, 4.019, -7.113], [-3.997, 7.98, -7.036], [-0.095, 7.926, -7.038], [-4.029, 2.021, -5.742], [-4.027, 6.007, -5.618], [-3.99, 10.029, -5.684], [-0.002, 2.027, -5.72], [0.019, 5.956, -5.641], [2.005, 6.015, -4.253], [-2.005, 2.005, -4.253], [-2.005, 6.015, -4.253], [-2.005, 10.024, -4.253], [-6.015, 6.015, -4.253], [2.005, 8.019, -2.835], [-2.005, 4.01, -2.835], [-2.005, 8.019, -2.835], [-6.015, 4.01, -2.835], [2.005, 4.01, -2.835], [-4.01, 8.019, -1.418], [4.01, 8.019, -1.418], [0.0, 4.01, -1.418], [0.0, 8.019, -1.418], [-4.01, 4.01, -1.418], [-4.01, 10.024, 0.0], [0.0, 2.005, 0.0], [0.0, 6.015, 0.0], [-4.01, 2.005, 0.0], [-4.01, 6.015, 0.0], [-2.005, 6.015, 1.418], [-2.005, 10.024, 1.418], [-6.015, 6.015, 1.418], [2.005, 6.015, 1.418], [-2.005, 2.005, 1.418], [-2.005, 8.019, 2.835], [-6.015, 4.01, 2.835], [2.005, 4.01, 2.835], [2.005, 8.019, 2.835], [-2.005, 4.01, 2.835], [0.0, 4.01, 4.253], [0.0, 8.019, 4.253], [-4.01, 4.01, 4.253], [-4.01, 8.019, 4.253], [0.0, 0.0, 4.253], [-0.018, 6.044, 5.749], [-3.903, 1.966, 5.719], [-4.026, 6.032, 5.64], [-3.994, 9.968, 5.663], [0.025, 2.046, 5.65], [-1.939, 9.894, 7.044], [-6.007, 6.09, 7.08], [2.025, 5.867, 7.144], [-2.092, 6.011, 7.138], [-1.855, 2.14, 7.214], [-6.464, 3.909, 8.308], [3.034, 8.015, 8.35], [-2.742, 4.073, 8.416], [-2.037, 7.98, 8.616], [-5.902, 7.962, 8.688], [0.615, 3.4, 10.628], [-2.003, 4.605, 10.669], [-6.089, 3.196, 10.697], [-3.421, 8.56, 10.7], [-0.843, 7.266, 10.725], [-3.579, 1.945, 10.728], [1.923, 5.796, 10.835], [-4.699, 5.952, 10.835], [-0.749, 0.483, 10.777], [-1.428, 2.496, 12.005], [1.236, 7.94, 12.047], [-6.776, 5.271, 12.075], [-0.1, 5.222, 12.321], [-4.105, 10.608, 12.258], [-4.09, 3.89, 12.313], [-2.775, 6.544, 12.367], [-1.394, 9.273, 12.379], [-5.422, 7.869, 12.412], [-2.068, 4.468, 13.929], [0.504, 3.135, 13.921], [1.877, 6.001, 13.922], [-3.308, 1.858, 13.94], [-6.131, 3.332, 13.898], [-0.683, 7.253, 13.932], [-0.788, 0.641, 13.964], [-4.831, 5.857, 13.961], [-3.432, 8.587, 13.881], [-1.429, 9.264, 15.477], [1.226, 7.888, 15.851], [-4.103, 10.591, 15.488], [-2.757, 6.574, 15.454], [-0.092, 5.241, 15.715], [-5.451, 7.925, 15.478], [-4.103, 3.904, 15.73], [-1.421, 2.548, 15.882], [-6.747, 5.228, 15.855], [-0.96, 7.33, 17.407], [2.088, 5.807, 17.412], [-3.435, 8.588, 17.429], [-2.126, 4.67, 17.385], [0.678, 3.28, 17.407], [-4.658, 6.1, 17.411], [-3.54, 1.874, 17.407], [-0.723, 0.453, 17.428], [-6.187, 3.047, 17.412], [-1.415, 9.264, 19.363], [1.224, 7.891, 18.973], [-4.109, 10.609, 19.36], [-2.76, 6.565, 19.359], [-0.092, 5.258, 18.966], [-5.457, 7.917, 19.365], [-4.114, 3.92, 18.963], [-1.429, 2.564, 18.917], [-6.747, 5.235, 18.972], [-0.654, 7.195, 20.897], [1.804, 5.97, 20.905], [-3.434, 8.588, 20.905], [-2.054, 4.458, 20.895], [0.462, 3.194, 20.896], [-4.819, 5.806, 20.902], [-3.313, 1.94, 20.89], [-0.795, 0.682, 20.897], [-6.052, 3.355, 20.903], [-1.42, 9.261, 22.454], [1.242, 7.894, 22.799], [-4.103, 10.602, 22.46], [-2.764, 6.576, 22.45], [-0.09, 5.264, 22.804], [-5.447, 7.912, 22.463], [-4.113, 3.927, 22.804], [-1.414, 2.558, 22.844], [-6.74, 5.226, 22.829]]}, "structure_relaxed_in_r2scan": {"lattice_angstrom": [[4.01, 8.019, 0.0], [-8.019, 4.01, 0.0], [1.531, 1.359, 38.641]], "species": ["Ta", "Ta", "Ta", "Ta", "Ta", "Ta", "Ta", "Ta", "Ta", "Ru", "Ru", "Ru", "Ru", "Ru", "Ru", "Ru", "Ru", "Ru", "As", "As", "As", "As", "Ga", "Ga", "Ga", "Ta", "Ga", "Ga", "Ga", "As", "As", "As", "As", "As", "Ga", "Ga", "Ga", "Ga", "Ga", "As", "As", "As", "As", "As", "Ga", "Ga", "Ga", "Ga", "Ga", "As", "As", "As", "As", "As", "Ga", "Ga", "Ga", "Ga", "Ga", "As", "As", "As", "As", "As", "Ga", "Ga", "Ga", "Ga", "Ga", "As", "As", "As", "As", "As", "Ga", "Ga", "Ga", "Ga", "Ga", "As", "As", "As", "As", "As", "Ga", "Ga", "Ga", "Ga", "Ga", "As", "As", "As", "As", "As", "Ga", "Ga", "Ga", "Ga", "Ga", "As", "Ga", "As", "As", "Ru", "Ru", "Ru", "Ru", "Ru", "Ru", "Ru", "Ru", "Ru", "Ta", "Ta", "Ta", "Ta", "Ta", "Ta", "Ta", "Ta", "Ta", "Ru", "Ru", "Ru", "Ru", "Ru", "Ru", "Ru", "Ru", "Ru", "Ta", "Ta", "Ta", "Ta", "Ta", "Ta", "Ta", "Ta", "Ta", "Ru", "Ru", "Ru", "Ru", "Ru", "Ru", "Ru", "Ru", "Ru", "Ta", "Ta", "Ta", "Ta", "Ta", "Ta", "Ta", "Ta", "Ta", "Ru", "Ru", "Ru", "Ru", "Ru", "Ru", "Ru", "Ru", "Ru"], "cartesian_positions_angstrom": [[-1.117, 8.521, -14.458], [-0.92, 1.866, -14.384], [-3.744, 3.209, -14.29], [1.709, 7.11, -14.384], [-2.564, 5.909, -14.447], [-3.72, 9.726, -14.338], [0.459, 4.437, -14.459], [-6.263, 4.608, -14.272], [-5.045, 7.197, -14.318], [0.99, 9.132, -12.885], [-0.466, 6.447, -13.044], [-1.681, 3.878, -12.838], [3.753, 7.877, -12.755], [-1.669, 10.444, -12.499], [-4.271, 5.251, -12.387], [-3.046, 7.892, -12.459], [2.251, 5.263, -12.448], [0.913, 2.63, -12.394], [-1.11, 1.711, -11.371], [-0.757, 8.248, -11.415], [-3.752, 9.956, -11.191], [0.133, 4.716, -11.263], [-3.636, 3.212, -11.154], [-6.315, 4.609, -11.066], [-5.014, 7.132, -10.907], [-2.115, 5.979, -10.826], [2.041, 5.98, -9.875], [-2.432, 2.106, -9.324], [-1.662, 10.016, -9.556], [-5.864, 7.918, -8.582], [-6.08, 4.173, -8.558], [-1.974, 4.335, -8.523], [-2.007, 7.778, -8.576], [1.918, 7.935, -8.396], [0.05, 4.005, -7.166], [-3.999, 4.125, -7.121], [-8.025, 3.996, -7.075], [-3.952, 8.023, -7.086], [-0.104, 7.921, -7.019], [-4.029, 2.026, -5.728], [-4.017, 6.048, -5.633], [-3.997, 10.017, -5.665], [-0.007, 2.022, -5.697], [0.018, 5.942, -5.632], [2.005, 6.015, -4.253], [-2.005, 2.005, -4.253], [-2.005, 6.015, -4.253], [-2.005, 10.024, -4.253], [-6.015, 6.015, -4.253], [2.005, 8.019, -2.835], [-2.005, 4.01, -2.835], [-2.005, 8.019, -2.835], [-6.015, 4.01, -2.835], [2.005, 4.01, -2.835], [-4.01, 8.019, -1.418], [4.01, 8.019, -1.418], [0.0, 4.01, -1.418], [0.0, 8.019, -1.418], [-4.01, 4.01, -1.418], [-4.01, 10.024, 0.0], [0.0, 2.005, 0.0], [0.0, 6.015, 0.0], [-4.01, 2.005, 0.0], [-4.01, 6.015, 0.0], [-2.005, 6.015, 1.418], [-2.005, 10.024, 1.418], [-6.015, 6.015, 1.418], [2.005, 6.015, 1.418], [-2.005, 2.005, 1.418], [-2.005, 8.019, 2.835], [-6.015, 4.01, 2.835], [2.005, 4.01, 2.835], [2.005, 8.019, 2.835], [-2.005, 4.01, 2.835], [0.0, 4.01, 4.253], [0.0, 8.019, 4.253], [-4.01, 4.01, 4.253], [-4.01, 8.019, 4.253], [0.0, 0.0, 4.253], [-0.023, 6.048, 5.736], [-3.903, 1.973, 5.71], [-4.02, 6.03, 5.639], [-3.994, 9.97, 5.664], [0.03, 2.04, 5.633], [-1.938, 9.897, 7.049], [-6.005, 6.072, 7.069], [2.022, 5.887, 7.14], [-2.086, 6.006, 7.136], [-1.851, 2.148, 7.198], [-6.487, 3.915, 8.313], [3.035, 8.046, 8.336], [-2.738, 4.066, 8.405], [-2.072, 7.976, 8.628], [-5.994, 7.955, 8.668], [0.545, 3.363, 10.649], [-2.056, 4.576, 10.672], [-6.146, 3.152, 10.698], [-3.483, 8.539, 10.694], [-0.871, 7.209, 10.717], [-3.612, 1.909, 10.688], [1.845, 5.741, 10.881], [-4.757, 5.876, 10.781], [-0.814, 0.46, 10.781], [-1.497, 2.466, 12.014], [1.19, 7.905, 12.068], [-6.849, 5.241, 12.062], [-0.165, 5.176, 12.364], [-4.157, 10.576, 12.223], [-4.15, 3.861, 12.257], [-2.835, 6.514, 12.312], [-1.441, 9.242, 12.352], [-5.489, 7.814, 12.417], [-2.157, 4.451, 13.944], [0.457, 3.09, 13.948], [1.847, 5.943, 13.954], [-3.39, 1.841, 13.991], [-6.17, 3.276, 13.896], [-0.759, 7.228, 13.925], [-0.849, 0.58, 13.98], [-4.858, 5.827, 14.001], [-3.481, 8.548, 13.88], [-1.488, 9.215, 15.491], [1.173, 7.839, 15.777], [-4.149, 10.534, 15.506], [-2.81, 6.541, 15.469], [-0.142, 5.203, 15.641], [-5.494, 7.885, 15.504], [-4.175, 3.848, 15.725], [-1.492, 2.504, 15.803], [-6.817, 5.179, 15.766], [-0.97, 7.279, 17.38], [2.01, 5.794, 17.39], [-3.483, 8.532, 17.369], [-2.184, 4.613, 17.332], [0.589, 3.225, 17.333], [-4.745, 6.017, 17.372], [-3.58, 1.806, 17.398], [-0.815, 0.422, 17.405], [-6.251, 3.024, 17.383], [-1.496, 9.198, 19.3], [1.174, 7.869, 19.152], [-4.181, 10.55, 19.298], [-2.847, 6.517, 19.264], [-0.148, 5.217, 18.896], [-5.505, 7.86, 19.252], [-4.183, 3.864, 18.932], [-1.484, 2.541, 18.878], [-6.821, 5.189, 18.911], [-0.817, 7.098, 20.822], [1.758, 5.829, 20.836], [-3.513, 8.528, 20.849], [-2.1, 4.426, 20.836], [0.404, 3.176, 20.822], [-4.909, 5.773, 20.826], [-3.409, 1.956, 20.808], [-0.757, 0.662, 20.847], [-6.134, 3.278, 20.828], [-1.495, 9.214, 22.389], [1.179, 7.871, 22.488], [-4.164, 10.541, 22.422], [-2.866, 6.512, 22.429], [-0.169, 5.202, 22.688], [-5.509, 7.841, 22.446], [-4.185, 3.876, 22.668], [-1.478, 2.532, 22.737], [-6.808, 5.176, 22.725]]}}, {"contact_face": "(101)", "contact_strains_percent": [-1.6, -1.9], "area_angstrom2": 80.4, "formula": "As45Ga40Ru36Ta36", "electron_barrier_eV": 0.42, "hole_barrier_eV": 0.8, "interface_energy_J_per_m2": 0.88, "k_mesh": [4, 4, 1], "largest_force_eV_per_angstrom": 0.102, "relaxation_settled": true, "thickest_mixed_layer_angstrom": 0.0, "contact_atoms": 72, "contact_atoms_over_3.6_angstrom_from_the_semiconductors": 49, "structure_from_the_learned_potential": {"lattice_angstrom": [[4.01, 8.019, 0.0], [-8.019, 4.01, 0.0], [2.679, 4.013, 38.478]], "species": ["Ta", "Ta", "Ta", "Ta", "Ta", "Ta", "Ru", "Ru", "Ru", "Ru", "Ru", "Ru", "Ru", "Ru", "Ru", "Ru", "Ru", "Ta", "Ta", "Ru", "Ta", "Ta", "Ta", "Ta", "As", "As", "As", "As", "As", "Ga", "Ga", "Ga", "Ga", "Ga", "As", "As", "As", "As", "As", "Ga", "Ga", "Ga", "Ga", "Ga", "As", "As", "As", "As", "As", "Ga", "Ga", "Ga", "Ga", "Ga", "As", "As", "As", "As", "As", "Ga", "Ga", "Ga", "Ga", "Ga", "As", "As", "As", "As", "As", "Ga", "Ga", "Ga", "Ga", "Ga", "As", "As", "As", "As", "As", "Ga", "Ga", "Ga", "Ga", "Ga", "As", "As", "As", "As", "As", "Ga", "Ga", "Ga", "Ga", "Ga", "As", "As", "As", "As", "As", "Ga", "Ga", "Ga", "Ga", "Ga", "As", "As", "As", "As", "As", "Ta", "Ta", "Ta", "Ta", "Ta", "Ta", "Ru", "Ru", "Ru", "Ru", "Ru", "Ru", "Ru", "Ru", "Ru", "Ru", "Ru", "Ru", "Ta", "Ta", "Ta", "Ta", "Ta", "Ta", "Ru", "Ru", "Ru", "Ru", "Ru", "Ru", "Ta", "Ta", "Ta", "Ta", "Ta", "Ta", "Ru", "Ru", "Ru", "Ru", "Ru", "Ru", "Ta", "Ta", "Ta", "Ta", "Ta", "Ta"], "cartesian_positions_angstrom": [[-3.309, 4.692, -15.76], [-0.694, 3.305, -15.752], [-4.012, 10.008, -15.718], [-6.005, 6.0, -15.73], [1.336, 7.358, -15.705], [-1.329, 8.649, -15.696], [-5.699, 3.35, -15.804], [1.696, 4.644, -15.804], [-0.961, 6.054, -15.715], [-3.039, 1.948, -15.729], [-3.668, 7.327, -15.66], [-0.329, 0.678, -15.67], [-2.0, 3.999, -13.708], [-2.643, 9.355, -13.68], [2.654, 6.67, -13.679], [-4.706, 5.265, -13.64], [0.709, 2.733, -13.643], [0.384, 5.231, -13.494], [-4.378, 2.767, -13.498], [0.006, 8.012, -13.351], [-1.691, 1.378, -13.264], [-2.305, 6.614, -13.258], [-4.922, 8.028, -13.19], [-7.094, 3.978, -13.197], [-4.007, 10.012, -11.522], [-4.207, 6.226, -11.408], [0.197, 1.776, -11.41], [0.104, 9.663, -11.327], [-0.103, 6.36, -11.33], [-2.138, 6.073, -9.972], [-1.871, 1.93, -9.974], [-2.026, 9.94, -9.967], [2.033, 6.089, -9.965], [-6.016, 6.009, -9.768], [-2.003, 4.002, -8.644], [1.968, 4.075, -8.513], [-5.975, 3.932, -8.513], [-2.066, 8.006, -8.481], [2.068, 8.021, -8.478], [-0.043, 4.033, -7.116], [-3.964, 3.981, -7.116], [0.0, 8.017, -7.106], [-7.978, 3.995, -7.056], [-4.049, 8.029, -7.058], [-4.001, 1.996, -5.686], [-4.011, 5.993, -5.693], [-4.01, 10.021, -5.652], [0.003, 2.021, -5.693], [-0.009, 6.018, -5.686], [2.005, 6.015, -4.253], [-2.005, 2.005, -4.253], [-2.005, 6.015, -4.253], [-2.005, 10.024, -4.253], [-6.015, 6.015, -4.253], [2.005, 8.019, -2.835], [-2.005, 4.01, -2.835], [-2.005, 8.019, -2.835], [-6.015, 4.01, -2.835], [2.005, 4.01, -2.835], [-4.01, 8.019, -1.418], [4.01, 8.019, -1.418], [0.0, 4.01, -1.418], [0.0, 8.019, -1.418], [-4.01, 4.01, -1.418], [-4.01, 10.024, 0.0], [0.0, 2.005, 0.0], [0.0, 6.015, 0.0], [-4.01, 2.005, 0.0], [-4.01, 6.015, 0.0], [-2.005, 6.015, 1.418], [-2.005, 10.024, 1.418], [-6.015, 6.015, 1.418], [2.005, 6.015, 1.418], [-2.005, 2.005, 1.418], [-2.005, 8.019, 2.835], [-6.015, 4.01, 2.835], [2.005, 4.01, 2.835], [2.005, 8.019, 2.835], [-2.005, 4.01, 2.835], [0.0, 4.01, 4.253], [0.0, 8.019, 4.253], [-4.01, 4.01, 4.253], [-4.01, 8.019, 4.253], [0.0, 0.0, 4.253], [-0.02, 6.018, 5.684], [-4.01, 2.004, 5.66], [-3.992, 6.01, 5.685], [-4.014, 10.037, 5.685], [0.002, 1.991, 5.682], [-2.018, 2.01, 7.077], [-1.992, 10.027, 7.076], [-6.0, 5.987, 7.081], [1.984, 6.047, 7.084], [-2.005, 6.018, 7.136], [1.997, 4.009, 8.452], [-5.947, 3.977, 8.531], [1.938, 8.058, 8.532], [-2.041, 8.055, 8.544], [-1.969, 3.979, 8.547], [-4.009, 12.025, 9.817], [-4.08, 8.048, 9.912], [0.06, 3.984, 9.93], [-0.08, 8.059, 9.998], [-3.93, 3.98, 9.999], [-4.412, 10.119, 11.267], [0.408, 1.892, 11.279], [0.032, 6.004, 11.418], [-4.032, 6.039, 11.416], [-4.005, 2.013, 11.599], [-3.064, 4.077, 13.224], [-0.936, 7.978, 13.226], [1.75, 6.642, 13.241], [-5.751, 5.414, 13.243], [-0.408, 2.71, 13.484], [-3.594, 9.35, 13.486], [-5.334, 2.686, 13.663], [-2.677, 1.35, 13.666], [-0.728, 5.278, 13.683], [-3.28, 6.783, 13.682], [-0.002, 0.014, 13.698], [2.009, 4.023, 13.752], [0.334, 7.358, 15.695], [-4.341, 4.692, 15.695], [0.983, 2.014, 15.783], [-4.987, 10.042, 15.784], [-1.696, 3.361, 15.809], [-2.307, 8.694, 15.809], [-3.999, 2.027, 15.736], [0.697, 4.721, 15.771], [-2.005, 6.033, 15.768], [-4.694, 7.344, 15.776], [-6.673, 3.393, 15.772], [2.678, 8.68, 15.78], [-0.641, 5.43, 17.977], [-2.644, 1.398, 17.972], [-3.315, 6.75, 17.996], [-5.313, 2.738, 17.957], [-5.992, 8.085, 17.994], [-7.986, 4.078, 17.996], [-2.988, 4.117, 18.166], [-0.928, 8.114, 18.139], [-5.635, 5.447, 18.158], [-3.62, 9.454, 18.15], [-0.295, 2.787, 18.162], [1.727, 6.775, 18.157], [-1.358, 3.958, 20.528], [0.648, 7.954, 20.523], [-4.026, 5.291, 20.568], [-2.025, 9.297, 20.509], [-6.706, 6.635, 20.555], [-4.692, 10.623, 20.533], [-3.698, 2.587, 20.354], [-1.712, 6.597, 20.352], [-6.349, 3.914, 20.344], [-4.404, 7.938, 20.353], [-1.03, 1.241, 20.354], [0.967, 5.259, 20.356]]}, "structure_relaxed_in_r2scan": {"lattice_angstrom": [[4.01, 8.019, 0.0], [-8.019, 4.01, 0.0], [2.185, 2.998, 38.388]], "species": ["Ta", "Ta", "Ta", "Ta", "Ta", "Ta", "Ru", "Ru", "Ru", "Ru", "Ru", "Ru", "Ru", "Ru", "Ru", "Ru", "Ru", "Ta", "Ta", "Ru", "Ta", "Ta", "Ta", "Ta", "As", "As", "As", "As", "As", "Ga", "Ga", "Ga", "Ga", "Ga", "As", "As", "As", "As", "As", "Ga", "Ga", "Ga", "Ga", "Ga", "As", "As", "As", "As", "As", "Ga", "Ga", "Ga", "Ga", "Ga", "As", "As", "As", "As", "As", "Ga", "Ga", "Ga", "Ga", "Ga", "As", "As", "As", "As", "As", "Ga", "Ga", "Ga", "Ga", "Ga", "As", "As", "As", "As", "As", "Ga", "Ga", "Ga", "Ga", "Ga", "As", "As", "As", "As", "As", "Ga", "Ga", "Ga", "Ga", "Ga", "As", "As", "As", "As", "As", "Ga", "Ga", "Ga", "Ga", "Ga", "As", "As", "As", "As", "As", "Ta", "Ta", "Ta", "Ta", "Ta", "Ta", "Ru", "Ru", "Ru", "Ru", "Ru", "Ru", "Ru", "Ru", "Ru", "Ru", "Ru", "Ru", "Ta", "Ta", "Ta", "Ta", "Ta", "Ta", "Ru", "Ru", "Ru", "Ru", "Ru", "Ru", "Ta", "Ta", "Ta", "Ta", "Ta", "Ta", "Ru", "Ru", "Ru", "Ru", "Ru", "Ru", "Ta", "Ta", "Ta", "Ta", "Ta", "Ta"], "cartesian_positions_angstrom": [[-3.321, 4.72, -15.742], [-0.679, 3.322, -15.745], [-4.002, 10.042, -15.725], [-6.01, 6.025, -15.704], [1.345, 7.382, -15.705], [-1.334, 8.688, -15.712], [-5.691, 3.358, -15.767], [1.689, 4.678, -15.765], [-0.963, 6.083, -15.717], [-3.042, 1.951, -15.705], [-3.676, 7.345, -15.654], [-0.331, 0.687, -15.639], [-1.998, 4.024, -13.723], [-2.669, 9.394, -13.654], [2.677, 6.66, -13.652], [-4.734, 5.217, -13.606], [0.734, 2.821, -13.608], [0.345, 5.264, -13.477], [-4.348, 2.774, -13.478], [0.002, 8.025, -13.412], [-1.714, 1.395, -13.253], [-2.294, 6.647, -13.252], [-4.894, 8.036, -13.216], [-7.123, 4.008, -13.204], [-4.006, 10.033, -11.478], [-4.197, 6.267, -11.397], [0.187, 1.772, -11.396], [0.056, 9.629, -11.302], [-0.054, 6.42, -11.296], [-2.107, 6.09, -10.006], [-1.902, 1.93, -10.004], [-2.046, 9.925, -9.923], [2.051, 6.115, -9.924], [-6.013, 6.017, -9.768], [-2.006, 4.009, -8.658], [1.972, 4.079, -8.494], [-5.98, 3.943, -8.496], [-2.07, 7.985, -8.441], [2.068, 8.055, -8.441], [-0.051, 4.033, -7.126], [-3.96, 3.989, -7.125], [-0.001, 8.02, -7.093], [-7.973, 4.009, -7.045], [-4.056, 8.023, -7.044], [-4.003, 2.006, -5.677], [-4.013, 5.99, -5.677], [-4.01, 10.026, -5.645], [0.003, 2.03, -5.678], [-0.006, 6.014, -5.677], [2.005, 6.015, -4.253], [-2.005, 2.005, -4.253], [-2.005, 6.015, -4.253], [-2.005, 10.024, -4.253], [-6.015, 6.015, -4.253], [2.005, 8.019, -2.835], [-2.005, 4.01, -2.835], [-2.005, 8.019, -2.835], [-6.015, 4.01, -2.835], [2.005, 4.01, -2.835], [-4.01, 8.019, -1.418], [4.01, 8.019, -1.418], [0.0, 4.01, -1.418], [0.0, 8.019, -1.418], [-4.01, 4.01, -1.418], [-4.01, 10.024, 0.0], [0.0, 2.005, 0.0], [0.0, 6.015, 0.0], [-4.01, 2.005, 0.0], [-4.01, 6.015, 0.0], [-2.005, 6.015, 1.418], [-2.005, 10.024, 1.418], [-6.015, 6.015, 1.418], [2.005, 6.015, 1.418], [-2.005, 2.005, 1.418], [-2.005, 8.019, 2.835], [-6.015, 4.01, 2.835], [2.005, 4.01, 2.835], [2.005, 8.019, 2.835], [-2.005, 4.01, 2.835], [0.0, 4.01, 4.253], [0.0, 8.019, 4.253], [-4.01, 4.01, 4.253], [-4.01, 8.019, 4.253], [0.0, 0.0, 4.253], [-0.006, 6.016, 5.672], [-3.999, 2.009, 5.651], [-3.984, 6.011, 5.68], [-4.033, 10.034, 5.686], [-0.006, 1.991, 5.659], [-2.009, 2.022, 7.08], [-1.99, 10.019, 7.051], [-6.015, 5.986, 7.056], [1.971, 6.028, 7.125], [-1.98, 6.01, 7.129], [1.94, 3.959, 8.468], [-5.943, 3.981, 8.479], [1.923, 8.079, 8.52], [-2.05, 8.051, 8.502], [-1.924, 3.991, 8.559], [-4.004, 11.981, 9.771], [-4.092, 8.019, 9.864], [0.054, 3.962, 10.08], [-0.115, 8.127, 9.983], [-3.923, 4.029, 9.943], [-4.389, 10.055, 11.138], [0.559, 1.732, 11.316], [0.181, 6.137, 11.399], [-3.924, 6.06, 11.4], [-3.949, 2.123, 11.577], [-2.978, 4.248, 13.275], [-0.806, 8.126, 13.252], [1.892, 6.786, 13.214], [-5.658, 5.565, 13.25], [-0.286, 2.86, 13.444], [-3.492, 9.558, 13.418], [-5.215, 2.841, 13.644], [-2.585, 1.535, 13.637], [-0.661, 5.358, 13.605], [-3.116, 7.031, 13.594], [0.057, 0.157, 13.681], [2.118, 4.178, 13.71], [0.458, 7.546, 15.671], [-4.236, 4.863, 15.687], [1.081, 2.182, 15.763], [-4.857, 10.248, 15.763], [-1.578, 3.533, 15.764], [-2.202, 8.883, 15.758], [-3.895, 2.186, 15.737], [0.802, 4.891, 15.704], [-1.896, 6.198, 15.697], [-4.582, 7.506, 15.703], [-6.563, 3.558, 15.768], [2.784, 8.857, 15.77], [-0.571, 5.507, 17.9], [-2.584, 1.488, 17.935], [-3.246, 6.831, 17.904], [-5.246, 2.836, 17.934], [-5.913, 8.183, 17.909], [-7.921, 4.174, 17.959], [-2.936, 4.138, 18.116], [-0.917, 8.134, 18.104], [-5.598, 5.481, 18.134], [-3.586, 9.469, 18.106], [-0.258, 2.816, 18.133], [1.75, 6.799, 18.113], [-1.804, 3.042, 20.472], [0.202, 7.054, 20.478], [-4.477, 4.366, 20.49], [-2.471, 8.394, 20.468], [-7.151, 5.721, 20.502], [-5.136, 9.729, 20.465], [-4.131, 1.733, 20.275], [-2.126, 5.748, 20.276], [-6.791, 3.071, 20.288], [-4.802, 7.093, 20.276], [-1.45, 0.402, 20.284], [0.556, 4.412, 20.281]]}}, {"contact_face": "(001)", "contact_strains_percent": [4.0, 4.0], "area_angstrom2": 80.4, "formula": "As42Ga43Ru40Ta32", "electron_barrier_eV": 0.73, "hole_barrier_eV": 0.5, "interface_energy_J_per_m2": 0.97, "rough_electron_barriers_at_the_semiconductors_upper_and_lower_faces_from_the_field_in_its_middle_eV": [0.68, 0.78], "k_mesh": [4, 4, 1], "largest_force_eV_per_angstrom": 0.102, "relaxation_settled": true, "thickest_mixed_layer_angstrom": 0.0, "contact_atoms": 72, "contact_atoms_over_3.6_angstrom_from_the_semiconductors": 42, "structure_from_the_learned_potential": {"lattice_angstrom": [[4.01, 8.019, 0.0], [-8.019, 4.01, 0.0], [-3.201, 2.957, 37.393]], "species": ["Ru", "Ru", "Ru", "Ru", "Ru", "Ru", "Ru", "Ru", "Ta", "Ta", "Ta", "Ta", "Ta", "Ta", "Ta", "Ta", "Ru", "Ru", "Ru", "Ru", "Ru", "Ru", "Ru", "Ru", "As", "As", "As", "Ga", "Ga", "Ga", "Ga", "Ga", "Ga", "Ga", "As", "As", "As", "As", "As", "Ga", "Ga", "Ga", "Ga", "Ga", "As", "As", "As", "As", "As", "Ga", "Ga", "Ga", "Ga", "Ga", "As", "As", "As", "As", "As", "Ga", "Ga", "Ga", "Ga", "Ga", "As", "As", "As", "As", "As", "Ga", "Ga", "Ga", "Ga", "Ga", "As", "As", "As", "As", "As", "Ga", "Ga", "Ga", "Ga", "Ga", "As", "As", "As", "As", "As", "Ga", "Ga", "Ga", "Ga", "Ga", "As", "As", "As", "As", "As", "Ga", "Ga", "Ga", "Ga", "Ga", "Ga", "As", "As", "As", "As", "Ru", "Ru", "Ru", "Ru", "Ru", "Ru", "Ru", "Ru", "Ta", "Ta", "Ta", "Ta", "Ta", "Ta", "Ta", "Ta", "Ru", "Ru", "Ru", "Ru", "Ru", "Ru", "Ru", "Ru", "Ta", "Ta", "Ta", "Ta", "Ta", "Ta", "Ta", "Ta", "Ru", "Ru", "Ru", "Ru", "Ru", "Ru", "Ru", "Ru", "Ta", "Ta", "Ta", "Ta", "Ta", "Ta", "Ta", "Ta"], "cartesian_positions_angstrom": [[1.316, 6.85, -15.546], [-2.56, 8.815, -15.538], [-7.385, 3.924, -15.516], [-3.546, 1.815, -15.498], [-4.479, 4.822, -15.512], [-5.54, 7.808, -15.49], [-1.583, 5.834, -15.488], [-0.476, 2.827, -15.487], [-4.583, 9.963, -14.048], [-1.54, 10.813, -13.976], [0.438, 4.85, -13.9], [-1.501, 0.842, -13.924], [-0.595, 7.815, -13.929], [-2.473, 3.783, -13.875], [-3.595, 6.813, -13.806], [-6.445, 5.855, -13.78], [-2.586, 8.969, -12.545], [-5.501, 8.218, -12.504], [1.423, 6.904, -12.503], [-4.43, 4.541, -12.48], [-7.584, 3.824, -12.469], [0.465, 9.747, -12.456], [-1.558, 5.832, -12.35], [-0.396, 2.799, -12.347], [-4.377, 9.937, -11.027], [0.474, 4.911, -11.049], [-4.252, 6.568, -11.077], [-0.66, 8.004, -10.986], [-1.607, 0.815, -10.908], [-1.52, 10.78, -10.857], [-2.579, 3.521, -10.879], [-6.6, 5.596, -10.639], [-2.177, 6.204, -9.689], [2.0, 5.864, -9.168], [-6.065, 4.014, -8.706], [-1.927, 8.339, -8.564], [-2.067, 4.057, -8.526], [2.0, 8.162, -8.486], [-6.001, 7.636, -8.421], [-4.1, 4.057, -7.176], [-7.977, 3.967, -7.151], [-3.981, 7.988, -7.079], [-0.062, 8.077, -7.052], [0.036, 3.968, -7.061], [-4.022, 2.07, -5.676], [-3.994, 5.993, -5.664], [-4.001, 10.014, -5.684], [-0.007, 1.952, -5.674], [-0.002, 6.019, -5.688], [2.005, 6.015, -4.253], [-2.005, 2.005, -4.253], [-2.005, 6.015, -4.253], [-2.005, 10.024, -4.253], [-6.015, 6.015, -4.253], [2.005, 8.019, -2.835], [-2.005, 4.01, -2.835], [-2.005, 8.019, -2.835], [-6.015, 4.01, -2.835], [2.005, 4.01, -2.835], [-4.01, 8.019, -1.418], [4.01, 8.019, -1.418], [0.0, 4.01, -1.418], [0.0, 8.019, -1.418], [-4.01, 4.01, -1.418], [-4.01, 10.024, 0.0], [0.0, 2.005, 0.0], [0.0, 6.015, 0.0], [-4.01, 2.005, 0.0], [-4.01, 6.015, 0.0], [-2.005, 6.015, 1.418], [-2.005, 10.024, 1.418], [-6.015, 6.015, 1.418], [2.005, 6.015, 1.418], [-2.005, 2.005, 1.418], [-2.005, 8.019, 2.835], [-6.015, 4.01, 2.835], [2.005, 4.01, 2.835], [2.005, 8.019, 2.835], [-2.005, 4.01, 2.835], [0.0, 4.01, 4.253], [0.0, 8.019, 4.253], [-4.01, 4.01, 4.253], [-4.01, 8.019, 4.253], [0.0, 0.0, 4.253], [-0.006, 5.997, 5.674], [-4.058, 2.019, 5.701], [-3.942, 6.007, 5.639], [-3.987, 10.023, 5.692], [-0.029, 2.018, 5.689], [-5.959, 6.057, 6.974], [2.009, 5.923, 7.067], [-2.068, 2.025, 7.123], [-1.98, 6.044, 7.148], [-2.022, 9.965, 7.199], [1.69, 7.956, 8.393], [-5.962, 4.11, 8.419], [-5.714, 7.907, 8.508], [-1.916, 4.084, 8.608], [-2.168, 7.964, 8.672], [-0.164, 0.105, 9.325], [0.276, 3.856, 9.744], [-0.208, 7.9, 10.097], [-3.989, 7.593, 10.462], [-5.05, 4.428, 10.726], [-2.073, 4.823, 11.011], [-4.149, 2.11, 11.126], [-0.512, 1.811, 11.178], [1.246, 5.826, 11.174], [-3.715, 10.645, 11.223], [-3.788, 5.838, 12.522], [0.32, 3.842, 12.512], [-0.705, 6.801, 12.531], [-2.328, 2.729, 12.622], [-4.782, 8.867, 12.63], [2.417, 7.732, 12.676], [-6.811, 4.727, 12.683], [-2.012, 9.798, 12.725], [0.225, 8.859, 13.82], [-4.685, 3.724, 13.866], [-1.695, 4.807, 13.943], [-2.769, 7.777, 13.976], [-5.765, 6.784, 13.932], [1.255, 5.84, 14.046], [-0.658, 1.721, 14.226], [-3.818, 10.833, 14.31], [-3.678, 5.768, 15.606], [-2.761, 2.835, 15.591], [-0.809, 6.8, 15.624], [-1.69, 9.754, 15.641], [0.299, 3.81, 15.612], [-4.729, 8.633, 15.632], [-6.474, 4.812, 15.612], [1.976, 7.877, 15.606], [1.356, 5.823, 17.156], [-5.761, 6.76, 17.189], [-2.764, 7.843, 17.195], [-1.666, 4.733, 17.159], [-0.664, 1.635, 17.216], [-3.83, 10.914, 17.224], [-4.737, 3.759, 17.175], [0.257, 8.826, 17.188], [2.03, 7.771, 18.784], [-4.743, 8.707, 18.776], [-1.72, 9.786, 18.74], [-0.787, 6.768, 18.737], [0.304, 3.817, 18.742], [-6.509, 4.824, 18.798], [-3.655, 5.776, 18.734], [-2.734, 2.821, 18.735], [1.283, 5.791, 20.327], [-5.707, 6.759, 20.354], [-2.731, 7.812, 20.343], [-1.679, 4.769, 20.343], [-0.693, 1.706, 20.176], [-3.79, 10.861, 20.149], [-4.687, 3.729, 20.389], [0.231, 8.85, 20.362]]}, "structure_relaxed_in_r2scan": {"lattice_angstrom": [[4.01, 8.019, 0.0], [-8.019, 4.01, 0.0], [-3.079, 3.065, 37.309]], "species": ["Ru", "Ru", "Ru", "Ru", "Ru", "Ru", "Ru", "Ru", "Ta", "Ta", "Ta", "Ta", "Ta", "Ta", "Ta", "Ta", "Ru", "Ru", "Ru", "Ru", "Ru", "Ru", "Ru", "Ru", "As", "As", "As", "Ga", "Ga", "Ga", "Ga", "Ga", "Ga", "Ga", "As", "As", "As", "As", "As", "Ga", "Ga", "Ga", "Ga", "Ga", "As", "As", "As", "As", "As", "Ga", "Ga", "Ga", "Ga", "Ga", "As", "As", "As", "As", "As", "Ga", "Ga", "Ga", "Ga", "Ga", "As", "As", "As", "As", "As", "Ga", "Ga", "Ga", "Ga", "Ga", "As", "As", "As", "As", "As", "Ga", "Ga", "Ga", "Ga", "Ga", "As", "As", "As", "As", "As", "Ga", "Ga", "Ga", "Ga", "Ga", "As", "As", "As", "As", "As", "Ga", "Ga", "Ga", "Ga", "Ga", "Ga", "As", "As", "As", "As", "Ru", "Ru", "Ru", "Ru", "Ru", "Ru", "Ru", "Ru", "Ta", "Ta", "Ta", "Ta", "Ta", "Ta", "Ta", "Ta", "Ru", "Ru", "Ru", "Ru", "Ru", "Ru", "Ru", "Ru", "Ta", "Ta", "Ta", "Ta", "Ta", "Ta", "Ta", "Ta", "Ru", "Ru", "Ru", "Ru", "Ru", "Ru", "Ru", "Ru", "Ta", "Ta", "Ta", "Ta", "Ta", "Ta", "Ta", "Ta"], "cartesian_positions_angstrom": [[1.07, 6.864, -15.49], [-2.631, 8.702, -15.545], [-7.375, 3.794, -15.539], [-3.632, 1.767, -15.497], [-4.513, 4.679, -15.482], [-5.502, 7.518, -15.484], [-1.683, 5.722, -15.474], [-0.561, 2.708, -15.492], [-4.725, 9.857, -14.147], [-1.63, 10.73, -13.928], [0.412, 4.762, -13.923], [-1.614, 0.687, -13.954], [-0.724, 7.737, -13.865], [-2.536, 3.687, -13.848], [-3.661, 6.729, -13.788], [-6.526, 5.734, -13.801], [-2.729, 8.937, -12.51], [-5.59, 8.16, -12.431], [1.304, 6.802, -12.377], [-4.442, 4.482, -12.442], [-7.741, 3.75, -12.472], [0.388, 9.665, -12.434], [-1.539, 5.71, -12.327], [-0.486, 2.696, -12.386], [-4.482, 9.894, -11.02], [0.401, 4.724, -11.002], [-4.28, 6.517, -11.049], [-0.711, 7.912, -10.986], [-1.676, 0.748, -10.909], [-1.545, 10.682, -10.868], [-2.601, 3.43, -10.866], [-6.712, 5.439, -10.739], [-2.21, 6.155, -9.695], [2.015, 5.886, -9.127], [-6.074, 3.988, -8.74], [-1.933, 8.317, -8.558], [-2.067, 4.029, -8.518], [2.008, 8.178, -8.46], [-6.008, 7.651, -8.386], [-4.105, 4.056, -7.182], [-7.969, 3.974, -7.139], [-3.988, 7.998, -7.054], [-0.054, 8.077, -7.059], [0.033, 3.984, -7.035], [-4.026, 2.068, -5.676], [-3.998, 5.992, -5.662], [-3.996, 10.028, -5.67], [-0.006, 1.958, -5.66], [-0.006, 6.033, -5.674], [2.005, 6.015, -4.253], [-2.005, 2.005, -4.253], [-2.005, 6.015, -4.253], [-2.005, 10.024, -4.253], [-6.015, 6.015, -4.253], [2.005, 8.019, -2.835], [-2.005, 4.01, -2.835], [-2.005, 8.019, -2.835], [-6.015, 4.01, -2.835], [2.005, 4.01, -2.835], [-4.01, 8.019, -1.418], [4.01, 8.019, -1.418], [0.0, 4.01, -1.418], [0.0, 8.019, -1.418], [-4.01, 4.01, -1.418], [-4.01, 10.024, 0.0], [0.0, 2.005, 0.0], [0.0, 6.015, 0.0], [-4.01, 2.005, 0.0], [-4.01, 6.015, 0.0], [-2.005, 6.015, 1.418], [-2.005, 10.024, 1.418], [-6.015, 6.015, 1.418], [2.005, 6.015, 1.418], [-2.005, 2.005, 1.418], [-2.005, 8.019, 2.835], [-6.015, 4.01, 2.835], [2.005, 4.01, 2.835], [2.005, 8.019, 2.835], [-2.005, 4.01, 2.835], [0.0, 4.01, 4.253], [0.0, 8.019, 4.253], [-4.01, 4.01, 4.253], [-4.01, 8.019, 4.253], [0.0, 0.0, 4.253], [-0.009, 6.002, 5.661], [-4.055, 2.016, 5.699], [-3.928, 6.006, 5.633], [-3.984, 10.027, 5.68], [-0.038, 2.015, 5.686], [-5.959, 6.04, 6.945], [2.009, 5.928, 7.044], [-2.068, 2.0, 7.134], [-1.967, 6.048, 7.153], [-2.023, 9.963, 7.189], [1.687, 7.935, 8.414], [-5.952, 4.108, 8.401], [-5.691, 7.908, 8.46], [-1.866, 4.083, 8.61], [-2.171, 7.971, 8.668], [-0.15, 0.062, 9.332], [0.334, 3.823, 9.736], [-0.225, 7.88, 10.125], [-4.024, 7.608, 10.446], [-5.067, 4.433, 10.733], [-2.021, 4.863, 10.978], [-4.122, 2.123, 11.055], [-0.464, 1.795, 11.144], [1.364, 5.796, 11.15], [-3.623, 10.662, 11.242], [-3.73, 5.815, 12.523], [0.386, 3.828, 12.5], [-0.611, 6.798, 12.518], [-2.256, 2.755, 12.539], [-4.718, 8.872, 12.606], [2.462, 7.731, 12.655], [-6.766, 4.708, 12.693], [-1.92, 9.85, 12.785], [0.27, 8.882, 13.804], [-4.64, 3.751, 13.955], [-1.646, 4.815, 13.912], [-2.688, 7.778, 13.966], [-5.7, 6.787, 13.962], [1.32, 5.83, 14.062], [-0.633, 1.724, 14.19], [-3.79, 10.853, 14.353], [-3.603, 5.756, 15.607], [-2.7, 2.829, 15.581], [-0.757, 6.814, 15.612], [-1.665, 9.766, 15.681], [0.308, 3.829, 15.602], [-4.602, 8.608, 15.653], [-6.393, 4.824, 15.667], [1.987, 7.892, 15.623], [1.426, 5.834, 17.098], [-5.67, 6.778, 17.144], [-2.677, 7.8, 17.185], [-1.605, 4.755, 17.123], [-0.62, 1.601, 17.134], [-3.79, 10.921, 17.179], [-4.643, 3.752, 17.212], [0.26, 8.858, 17.228], [2.054, 7.81, 18.695], [-4.641, 8.678, 18.74], [-1.774, 9.779, 18.738], [-0.718, 6.743, 18.694], [0.39, 3.784, 18.705], [-6.448, 4.851, 18.742], [-3.594, 5.776, 18.716], [-2.586, 2.857, 18.69], [1.364, 5.781, 20.237], [-5.61, 6.757, 20.304], [-2.594, 7.82, 20.39], [-1.616, 4.765, 20.298], [-0.642, 1.707, 20.135], [-3.773, 10.889, 20.09], [-4.621, 3.652, 20.375], [0.208, 8.869, 20.384]]}}, {"contact_face": "(111)", "contact_strains_percent": [-0.1, -6.9], "area_angstrom2": 64.3, "formula": "As31Ga32Ru29Ta24", "electron_barrier_eV": 0.78, "hole_barrier_eV": 0.45, "interface_energy_J_per_m2": 0.8, "rough_electron_barriers_at_the_semiconductors_upper_and_lower_faces_from_the_field_in_its_middle_eV": [0.6, 0.96], "k_mesh": [4, 4, 1], "largest_force_eV_per_angstrom": 0.089, "relaxation_settled": true, "thickest_mixed_layer_angstrom": 1.0, "contact_atoms": 53, "contact_atoms_over_3.6_angstrom_from_the_semiconductors": 28, "structure_from_the_learned_potential": {"lattice_angstrom": [[8.019, 0.0, 0.0], [0.0, 8.019, 0.0], [1.083, -0.933, 34.27]], "species": ["Ta", "Ta", "Ta", "Ta", "Ru", "Ru", "Ru", "Ru", "Ta", "Ta", "Ta", "Ta", "Ru", "Ru", "Ru", "Ru", "As", "Ga", "As", "As", "Ru", "Ga", "Ga", "Ga", "As", "As", "As", "As", "Ga", "Ga", "Ga", "Ga", "As", "As", "As", "As", "Ga", "Ga", "Ga", "Ga", "As", "As", "As", "As", "Ga", "Ga", "Ga", "Ga", "As", "As", "As", "As", "Ga", "Ga", "Ga", "Ga", "As", "As", "As", "As", "Ga", "Ga", "Ga", "Ga", "As", "As", "As", "As", "Ga", "Ga", "Ga", "Ga", "As", "As", "As", "As", "Ga", "Ga", "Ga", "Ga", "Ru", "Ru", "Ru", "Ru", "Ta", "Ta", "Ta", "Ta", "Ru", "Ru", "Ru", "Ru", "Ta", "Ta", "Ta", "Ta", "Ru", "Ru", "Ru", "Ru", "Ta", "Ta", "Ta", "Ta", "Ru", "Ru", "Ru", "Ru", "Ta", "Ta", "Ta", "Ta", "Ru", "Ru", "Ru", "Ru"], "cartesian_positions_angstrom": [[0.992, 0.14, -14.93], [0.983, 3.728, -14.93], [5.066, 2.146, -14.868], [5.085, 5.724, -14.822], [7.748, 5.934, -14.108], [3.773, 7.932, -14.094], [3.431, 3.952, -13.891], [7.405, 1.964, -13.773], [2.274, 1.75, -13.039], [2.142, 6.131, -13.004], [6.158, 7.737, -12.817], [6.261, 4.179, -12.722], [0.956, 3.915, -12.332], [4.824, 1.965, -12.221], [0.634, 7.994, -12.146], [4.418, 5.93, -11.917], [3.459, 3.81, -11.382], [3.583, 0.061, -11.181], [7.896, 5.861, -11.161], [7.897, 2.062, -11.123], [2.237, 1.999, -10.376], [2.226, 6.022, -9.89], [5.752, 1.977, -9.86], [5.738, 5.992, -9.815], [2.08, 0.156, -8.614], [2.009, 3.866, -8.607], [6.026, 8.009, -8.429], [5.947, 3.977, -8.426], [0.011, 3.989, -7.132], [0.065, 0.016, -7.12], [3.932, 3.987, -7.061], [3.996, 0.018, -7.055], [3.988, 6.01, -5.67], [4.003, 2.005, -5.638], [8.044, 6.009, -5.71], [8.033, 2.005, -5.677], [6.015, 2.005, -4.253], [6.015, 6.015, -4.253], [2.005, 2.005, -4.253], [2.005, 6.015, -4.253], [6.015, 4.01, -2.835], [6.015, 0.0, -2.835], [2.005, 4.01, -2.835], [2.005, 0.0, -2.835], [0.0, 0.0, -1.418], [0.0, 4.01, -1.418], [4.01, 0.0, -1.418], [4.01, 4.01, -1.418], [0.0, 2.005, 0.0], [0.0, 6.015, 0.0], [4.01, 2.005, 0.0], [4.01, 6.015, 0.0], [2.005, 6.015, 1.418], [2.005, 2.005, 1.418], [6.015, 6.015, 1.418], [6.015, 2.005, 1.418], [2.005, 0.0, 2.835], [2.005, 4.01, 2.835], [6.015, 0.0, 2.835], [6.015, 4.01, 2.835], [4.01, 4.01, 4.253], [4.01, 0.0, 4.253], [8.019, 4.01, 4.253], [8.019, 0.0, 4.253], [4.045, 6.013, 5.679], [3.991, 2.001, 5.69], [8.058, 6.014, 5.68], [8.005, 2.006, 5.691], [5.993, 2.273, 7.103], [6.06, 6.301, 7.086], [2.051, 5.722, 7.094], [1.984, 1.73, 7.113], [1.954, 7.631, 8.557], [1.959, 3.642, 8.589], [5.972, 0.364, 8.582], [5.963, 4.393, 8.552], [4.107, 5.077, 9.974], [0.088, 6.959, 9.967], [4.023, 0.994, 9.95], [-0.001, 3.021, 9.942], [2.781, 7.011, 10.942], [2.906, 3.008, 10.891], [6.786, 5.023, 10.942], [6.908, 1.004, 10.888], [5.433, 2.917, 11.636], [5.377, 7.086, 11.579], [1.42, 1.097, 11.63], [1.367, 4.946, 11.568], [3.952, 0.995, 12.792], [-0.06, 3.013, 12.787], [4.218, 5.015, 12.615], [0.207, 7.014, 12.608], [6.654, 5.202, 13.63], [2.642, 6.831, 13.626], [2.595, 3.211, 13.595], [6.613, 0.796, 13.602], [5.07, 7.014, 14.712], [1.403, 1.009, 14.396], [5.414, 3.0, 14.4], [1.06, 5.017, 14.702], [7.821, 2.795, 15.523], [3.806, 4.818, 15.538], [7.814, 7.217, 15.547], [3.815, 1.213, 15.521], [6.212, 0.998, 16.631], [2.208, 3.018, 16.604], [6.559, 5.003, 16.362], [2.555, 7.03, 16.357], [0.935, 5.229, 17.46], [4.967, 6.797, 17.478], [0.932, 0.817, 17.444], [4.97, 3.213, 17.456], [7.697, 3.015, 18.271], [3.351, 5.015, 18.542], [7.363, 7.016, 18.61], [3.704, 1.002, 18.262]]}, "structure_relaxed_in_r2scan": {"lattice_angstrom": [[8.019, 0.0, 0.0], [0.0, 8.019, 0.0], [1.227, -0.929, 34.313]], "species": ["Ta", "Ta", "Ta", "Ta", "Ru", "Ru", "Ru", "Ru", "Ta", "Ta", "Ta", "Ta", "Ru", "Ru", "Ru", "Ru", "As", "Ga", "As", "As", "Ru", "Ga", "Ga", "Ga", "As", "As", "As", "As", "Ga", "Ga", "Ga", "Ga", "As", "As", "As", "As", "Ga", "Ga", "Ga", "Ga", "As", "As", "As", "As", "Ga", "Ga", "Ga", "Ga", "As", "As", "As", "As", "Ga", "Ga", "Ga", "Ga", "As", "As", "As", "As", "Ga", "Ga", "Ga", "Ga", "As", "As", "As", "As", "Ga", "Ga", "Ga", "Ga", "As", "As", "As", "As", "Ga", "Ga", "Ga", "Ga", "Ru", "Ru", "Ru", "Ru", "Ta", "Ta", "Ta", "Ta", "Ru", "Ru", "Ru", "Ru", "Ta", "Ta", "Ta", "Ta", "Ru", "Ru", "Ru", "Ru", "Ta", "Ta", "Ta", "Ta", "Ru", "Ru", "Ru", "Ru", "Ta", "Ta", "Ta", "Ta", "Ru", "Ru", "Ru", "Ru"], "cartesian_positions_angstrom": [[0.93, 0.106, -15.027], [0.935, 3.738, -15.031], [5.033, 2.051, -14.921], [5.021, 5.828, -14.878], [7.656, 5.915, -14.175], [3.666, 7.937, -14.069], [3.491, 3.95, -13.98], [7.396, 1.939, -13.871], [2.266, 1.861, -13.089], [2.094, 6.005, -13.096], [6.152, 7.66, -12.788], [6.279, 4.212, -12.749], [0.832, 3.889, -12.411], [4.908, 1.96, -12.263], [0.716, 7.991, -12.396], [4.324, 5.907, -11.94], [3.422, 3.788, -11.439], [3.437, 0.05, -11.323], [8.087, 5.925, -11.094], [7.71, 1.952, -11.331], [2.206, 2.014, -10.404], [2.272, 6.011, -9.781], [5.56, 1.976, -9.794], [5.776, 6.013, -9.926], [2.059, 0.181, -8.604], [2.032, 3.83, -8.582], [6.006, 7.992, -8.459], [5.971, 4.01, -8.471], [0.039, 3.988, -7.141], [0.064, 0.027, -7.133], [3.958, 3.991, -7.066], [3.979, 0.011, -7.07], [3.988, 6.013, -5.669], [4.014, 1.999, -5.642], [8.034, 6.016, -5.714], [8.024, 2.008, -5.677], [6.015, 2.005, -4.253], [6.015, 6.015, -4.253], [2.005, 2.005, -4.253], [2.005, 6.015, -4.253], [6.015, 4.01, -2.835], [6.015, 0.0, -2.835], [2.005, 4.01, -2.835], [2.005, 0.0, -2.835], [0.0, 0.0, -1.418], [0.0, 4.01, -1.418], [4.01, 0.0, -1.418], [4.01, 4.01, -1.418], [0.0, 2.005, 0.0], [0.0, 6.015, 0.0], [4.01, 2.005, 0.0], [4.01, 6.015, 0.0], [2.005, 6.015, 1.418], [2.005, 2.005, 1.418], [6.015, 6.015, 1.418], [6.015, 2.005, 1.418], [2.005, 0.0, 2.835], [2.005, 4.01, 2.835], [6.015, 0.0, 2.835], [6.015, 4.01, 2.835], [4.01, 4.01, 4.253], [4.01, 0.0, 4.253], [8.019, 4.01, 4.253], [8.019, 0.0, 4.253], [4.005, 6.012, 5.686], [4.022, 2.003, 5.693], [8.019, 6.017, 5.685], [8.037, 2.006, 5.691], [6.033, 2.254, 7.117], [6.01, 6.254, 7.107], [2.0, 5.771, 7.116], [2.021, 1.753, 7.127], [1.924, 7.67, 8.594], [1.916, 3.671, 8.585], [5.931, 0.336, 8.572], [5.936, 4.355, 8.583], [3.994, 4.992, 9.912], [-0.042, 7.033, 9.895], [4.039, 1.021, 9.966], [0.007, 2.984, 9.956], [2.864, 6.976, 10.946], [2.836, 2.976, 10.974], [6.862, 5.046, 10.946], [6.839, 1.025, 10.973], [5.402, 2.988, 11.632], [5.373, 6.996, 11.61], [1.388, 1.011, 11.607], [1.366, 5.027, 11.587], [4.063, 0.994, 12.729], [0.057, 3.009, 12.722], [4.102, 5.007, 12.699], [0.108, 7.015, 12.683], [6.729, 5.07, 13.642], [2.697, 6.958, 13.636], [2.666, 3.07, 13.633], [6.685, 0.924, 13.656], [5.254, 7.008, 14.573], [1.438, 1.0, 14.407], [5.454, 3.006, 14.406], [1.253, 5.011, 14.564], [7.916, 2.824, 15.574], [3.92, 4.868, 15.555], [7.933, 7.177, 15.574], [3.903, 1.158, 15.561], [6.33, 0.99, 16.619], [2.355, 3.024, 16.573], [6.639, 5.0, 16.33], [2.646, 7.028, 16.347], [1.039, 5.175, 17.426], [5.072, 6.842, 17.453], [1.021, 0.855, 17.422], [5.073, 3.171, 17.435], [7.708, 3.004, 18.35], [3.503, 5.011, 18.513], [7.473, 7.02, 18.59], [3.794, 1.002, 18.302]]}}], "notes_on_the_results": {"notes": ["in cell 2 the two interfaces together are rich in the semiconductor's anions, as the search could choose among a face's endings and add atoms; a real contact with fewer to draw on could have another barrier", "the relaxation of cell 1 stopped before it had settled, so those values aren't a fully relaxed interface's", "the search could add or remove atoms at the chemical potentials given, as if from a reservoir, and the interface energy includes what that gained; had the two crystals been their only source, with pure elements left over, the same cells would give 1.18 J/m², or less if those elements reacted in turn", "the learned potential has this contact's own cell up to 4% from r²SCAN's, so its choice of cells, and the strain energy that the interface energy rests on, are less sure", "the calculated gap is 0.2 to 0.4 eV narrower than the measured one"]}, "run_times": ["structure search with the learned potential PET-MAD, 8 runs (113 to 185 atoms): 326 to 1,071 s each on 16 vCPUs (AMD EPYC, Intel Xeon).", "r²SCAN relaxation in our DFT code, 4 runs (116 to 166 atoms): 767 to 1,615 s each on 16 vCPUs (Intel Xeon).", "r²SCAN single point in our DFT code (166 atoms): 495 s on 60 vCPUs (AMD EPYC).", "r²SCAN single point in our DFT code, 2 runs (157 atoms): 198 to 288 s each on 60 vCPUs (AMD EPYC, Intel Xeon).", "r²SCAN single point in our DFT code (116 atoms): 175 s on 16 vCPUs (AMD EPYC)."]}